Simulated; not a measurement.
{"formula": "Y3InTe", "space_group": "P2_1/m", "property": "orbital make-up of the electronic states", "method": {"name": "r²SCAN+rVV10, with Löwdin's projections of the states", "program": "our DFT code", "known_error": "In our tests on 61 crystals, our DFT code and VASP agreed within 0.05 eV on a centre and 1 point on a share nine times in ten, but another choice of orbitals often changes a share by 10 to 60% of itself, and typically moves a centre by 0.1 eV, or by 0.3 for an early metal's d and 0.7 for a metal's p."}, "notes": ["Our DFT code projects the states on free atoms' orbitals, made orthogonal by Löwdin's method, and our own script averages over energy, so counts and shares are approximate.", "A shell's centre is the mean energy of the middle 80% of its filled states, over all its element's atoms, and its marks are the means around their 10% and 90% points. Its count includes its share of the bonds, so a formally empty shell has one too.", "Energies are from the Fermi level, and states are counted down to −17 eV. A shell may have gaps between its marks, so its centre is a mean and needn't be a level. Weight in a distant band can pull a mark far out, and the centre too.", "Densities of states are of both spins, and are converged to about 5%, except beside narrow peaks and in dips. Those at the Fermi level are averaged over about 0.1 eV, so beside a steep edge they take in its tail.", "The rest of the states lies in shells that aren't named, such as most elements' outer s, or in no orbital, as between the atoms. Most metals' empty p shells aren't projected on, so their neighbours' counts and shares take in part of that weight.", "The d shell of Y is wide enough to take in part of the neighbours' states, so its weight in the filled states and at the Fermi level can be too high.", "These states are calculated without spin–orbit coupling, which would split In 5p and Te 5p."], "structure": {"cell": {"a": 7.018, "b": 4.633, "c": 9.107, "beta": 96.52}, "sites": [["Y", "2e", 0.0042, 0.25, 0.2278], ["Y", "2e", 0.5157, 0.25, 0.1788], ["Y", "2e", 0.6952, 0.25, 0.5569], ["In", "2e", 0.2321, 0.25, 0.6515], ["Te", "2e", 0.7669, 0.25, 0.9138]], "relaxed_in": "r²SCAN+rVV10", "starting_structure": "a calculated one from the Alexandria database"}, "values": {"filled_shells": {"Y 4d": {"electrons_per_atom": 2.1, "centre_eV": -1.86, "lower_mark_eV": -5.9, "upper_mark_eV": -0.3}, "In 5s": {"electrons_per_atom": 1.2, "centre_eV": -5.6, "lower_mark_eV": -6.4, "upper_mark_eV": -4.0}, "In 5p": {"electrons_per_atom": 2.6, "centre_eV": -1.48, "lower_mark_eV": -3.2, "upper_mark_eV": -0.6}, "Te 5s": {"electrons_per_atom": 1.6, "centre_eV": -12.59, "lower_mark_eV": -12.8, "upper_mark_eV": -11.9}, "Te 5p": {"electrons_per_atom": 4.5, "centre_eV": -4.33, "lower_mark_eV": -5.2, "upper_mark_eV": -3.0}}, "states_at_the_fermi_level_per_eV_per_atom": 0.55, "mean_states_per_eV_per_atom_in_ranges_from_the_fermi_level": {"−1.5 to 0 eV": 0.76, "−0.3 to 0 eV": 0.62, "0 to 0.3 eV": 0.64, "0 to 1.5 eV": 0.85}, "shares_at_the_fermi_level_percent": {"Y 4d": 81, "In 5p": 10, "Te 5p": 2, "the rest": 7}, "states_at_the_fermi_level_per_eV_per_atom_of_its_element": {"Y 4d": 0.74, "In 5s": 0.005, "In 5p": 0.26, "Te 5s": 0.008, "Te 5p": 0.066}}, "ground_state": {"method": "r²SCAN+rVV10", "program": "our DFT code", "energy_above_hull_meV_per_atom": 93, "magnetic_order": "none"}, "notes_on_the_results": {"notes": ["Within 1.5 eV of the Fermi level the density of states, per eV and atom and averaged over about 0.1 eV, is highest (1.09) at +0.90 eV. Within 1.5 eV of the Fermi level it is lowest (0.55) at the Fermi level."]}, "run_times": {"this_property": ["Our DFT code, r²SCAN+rVV10 single point with density of states (10 atoms, 160 k-points, 1,120-point k-mesh for the density of states): 49 s on 16 vCPUs (AMD EPYC)."]}}